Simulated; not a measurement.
{"formula": "Y2Ni4AsP3", "space_group": "P-4m2", "property": "band gap", "method": {"name": "HSE06, without phonons or spin–orbit coupling", "program": "dft", "known_error": "In our tests HSE06 closed several narrow gaps, of up to 0.3 eV, and an optical one of 0.75 eV. A zero can also be false where the real crystal has a lower symmetry."}, "structure": {"cell": {"a": 3.997, "c": 9.129}, "sites": [["Y", "2g", 0, 0.5, 0.2456], ["Ni", "1a", 0, 0, 0], ["Ni", "1b", 0.5, 0.5, 0], ["Ni", "2g", 0, 0.5, 0.6255], ["As", "1c", 0.5, 0.5, 0.5], ["P", "1d", 0, 0, 0.5], ["P", "2g", 0, 0.5, 0.8717]], "relaxed_in": "r²SCAN", "starting_structure": "a calculated one from the Alexandria database"}, "values": {"band_gap_eV": 0.0}, "ground_state": {"method": "r²SCAN", "program": "dft", "energy_above_hull_meV_per_atom": 79, "band_gap_eV": 0.0, "magnetic_order": "none"}, "run_times": {"this_property": ["HSE06 single point with band energies (10 atoms, 147 k-points, bands at 9 k-points): 31 s on 16 vCPUs (AMD EPYC)."]}}